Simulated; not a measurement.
{"formula": "MoTe2O7", "space_group": "P2_1/c", "property": "electronic permittivity and Born charges", "method": {"name": "HSE06 perturbation theory, with the ions held, on the structure from r²SCAN", "program": "dft", "known_error": "In our tests of HSE06 on 19 crystals without moments, the electronic permittivity was typically 2% from the measured one, and at worst 35% too low."}, "notes": ["The indices and the reflectance, at normal incidence, hold well below the gap and above the vibrations, and the polarisability is by Clausius and Mossotti's relation. A single permittivity is a mean over directions, and the single index and the reflectance follow from the mean electronic permittivity. The principal indices are listed lowest first, and the birefringence is their spread.", "Tensors have x along a and y in the plane of a and b, and a Born tensor is that of the atom at its site's listed position, with a row for each direction of the field. An element's sites are numbered in the structure's order.", "The structure's stability wasn't tested in HSE06.", "The values leave out spin–orbit coupling.", "The remaining notes are on the crystal's structure and ground state.", "In a wide-gap oxide of Ti, V, Nb, Ta, Mo or W, the gap in r²SCAN is typically 0 to 15% below the measured edge of absorption, by our tests."], "values": {"electronic_permittivity": 4.16, "refractive_index": 2.04, "principal_refractive_indices": [1.988, 2.021, 2.108], "birefringence": 0.12, "reflectance_below_the_gap": 0.117, "electronic_polarisability_Å3_per_formula_unit": 18.4, "electronic_permittivity_tensor": [[4.09, 0, 0.22], [0, 4.08, 0], [0.22, 0, 4.31]], "born_charges_e": [{"site": "Mo", "mean": 5.25, "tensor": [[4.82, -0.47, 0.58], [-0.41, 4.5, 0.05], [-0.11, 0.39, 6.44]]}, {"site": "Te1", "mean": 4.81, "tensor": [[4.67, 0.65, -0.48], [0.6, 4.74, -1.46], [-0.12, -0.27, 5.0]]}, {"site": "Te2", "mean": 4.68, "tensor": [[4.6, -1.32, 0.92], [0.08, 4.98, -1.03], [0.94, -2.11, 4.46]]}, {"site": "O1", "mean": -2.61, "tensor": [[-1.34, -0.41, -0.85], [-0.26, -2.92, -0.07], [-1.21, -0.73, -3.56]]}, {"site": "O2", "mean": -1.6, "tensor": [[-0.81, -0.66, -0.08], [-0.6, -2.62, 0.09], [0.07, 0.27, -1.36]]}, {"site": "O3", "mean": -2.19, "tensor": [[-0.88, 0.19, -0.12], [-0.01, -1.28, 0.6], [0.49, 1.43, -4.42]]}, {"site": "O4", "mean": -2.4, "tensor": [[-3.16, 0.66, 0.72], [0.76, -2.3, -1.1], [0.33, -1.08, -1.73]]}, {"site": "O5", "mean": -1.99, "tensor": [[-1.37, -0.23, 0.14], [-0.72, -2.41, 1.91], [0.45, 0.7, -2.21]]}, {"site": "O6", "mean": -2.4, "tensor": [[-3.14, 1.1, -0.91], [0.49, -2.19, 1.25], [-0.84, 1.17, -1.87]]}, {"site": "O7", "mean": -1.55, "tensor": [[-3.4, -0.08, 0.08], [-0.27, -0.5, 0.04], [0.01, 0.01, -0.75]]}]}, "structure": {"cell": {"a": 4.32, "b": 8.768, "c": 15.916, "beta": 95.76}, "sites": [["Mo", "4e", 0.1236, 0.1348, 0.0679], ["Te", "4e", 0.1597, 0.5379, 0.7747], ["Te", "4e", 0.3007, 0.7008, 0.1096], ["O", "4e", 0.0302, 0.6053, 0.55], ["O", "4e", 0.0333, 0.1742, 0.5635], ["O", "4e", 0.0604, 0.1016, 0.1845], ["O", "4e", 0.0939, 0.1461, 0.356], ["O", "4e", 0.4212, 0.6579, 0.6945], ["O", "4e", 0.4267, 0.5256, 0.1898], ["O", "4e", 0.4808, 0.6267, 0.4322]], "relaxed_in": "r²SCAN", "starting_structure": "a measured one from the Crystallography Open Database"}, "ground_state": {"method": "r²SCAN", "program": "dft", "energy_above_hull_meV_per_atom": 0, "magnetic_order": "none"}, "run_times": {"this_property": ["HSE06 single point (40 atoms, 6 k-points): 24 s on 16 vCPUs (AMD EPYC).", "HSE06 DFPT permittivity and Born charges with their ground state (40 atoms, 6 k-points, further k-points of its own for the field's response): 1.8 min on 32 vCPUs (AMD EPYC).", "Together these used 63 vCPU-minutes."]}}